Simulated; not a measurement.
{"formula": "Sr11Ru10O33", "space_group": "P-1", "property": "magnetic ground state among collinear orders", "method": {"name": "r²SCAN", "program": "dft", "known_error": "On insulators without a U in our tests, it told rightly whether a magnet has a net moment or is an antiferromagnet in 124 of 135, missed measured ordered moments by 0.4 μB on average, and gave an order to 9 of 22 that really have none. Its competing phases and elements may have used one too. Put on one zero, their energies agreed within 0.13 meV per atom in nine of ten, but about one magnetic run in fifty ended in another state."}, "notes": ["The moments are spins alone, and a site's is that within a sphere whose radius is about 0.4 of its atom's shortest bond. That holds only a third to three quarters of a 4d or 5d ion's spin.", "A label such as Ru1 counts that element's sites, in the structure's order."], "caution": "Some of these results are doubtful; see the notes after them.", "values": {"magnetic_order": "antiferromagnetic", "kind_of_order_is_decided_in_this_method": true, "net_moment_μB_per_formula_unit": 0.0, "site_moments_μB": {"Ru1": [1.12, -1.12], "Ru2": [1.16, -1.16], "Ru3": [1.2, -1.2], "Ru4": [1.24, -1.24], "Ru5": [1.08, -1.08], "O3": [0.17, -0.17], "O4": [0.21, -0.21], "O5": [0.2, -0.2], "O6": [0.2, -0.2], "O8": [0.13, -0.13], "O9": [0.16, -0.16], "O10": [0.05, -0.05], "O11": [0.25, -0.25], "O12": [0.18, -0.18], "O13": [0.17, -0.17], "O14": [0.19, -0.19], "O15": [0.2, -0.2], "O16": [0.25, -0.25], "O18": [0.16, -0.16]}, "list_of_orders": [{"order": "parallel spins", "energy_meV_per_magnetic_atom": 0}, {"order": "the ground state's order (spins opposed in none of the Ru1–Ru4 pairs at 3.87 Å, none of the Ru1–Ru3 pairs at 3.95 Å, all of the Ru1–Ru4 pairs at 3.95 Å, all of the Ru2–Ru4 pairs at 3.95 Å, none of the Ru4–Ru5 pairs at 3.96 Å and all of the Ru3–Ru5 pairs at 3.96 Å)", "energy_meV_per_magnetic_atom": 2.1}, {"order": "spins opposed in none of the Ru1–Ru4 pairs at 3.87 Å, half of the Ru1–Ru3 pairs at 3.95 Å, none of the Ru1–Ru4 pairs at 3.95 Å, all of the Ru2–Ru4 pairs at 3.95 Å, none of the Ru4–Ru5 pairs at 3.96 Å and none of the Ru3–Ru5 pairs at 3.96 Å", "energy_meV_per_magnetic_atom": 5.8}, {"order": "spins opposed in all of the Ru1–Ru4 pairs at 3.87 Å, all of the Ru1–Ru3 pairs at 3.95 Å, all of the Ru1–Ru4 pairs at 3.95 Å, all of the Ru2–Ru4 pairs at 3.95 Å, all of the Ru4–Ru5 pairs at 3.96 Å and all of the Ru3–Ru5 pairs at 3.96 Å", "energy_meV_per_magnetic_atom": 122}]}, "structure": {"cell": {"a": 8.827, "b": 8.795, "c": 9.647, "alpha": 100.49, "beta": 90.21, "gamma": 113.8}, "sites": [["Sr", "1a", 0, 0, 0], ["Sr", "2i", 0.111, 0.746, 0.4557], ["Sr", "2i", 0.1875, 0.4594, 0.9074], ["Sr", "2i", 0.2883, 0.1766, 0.3775], ["Sr", "2i", 0.3679, 0.9083, 0.8022], ["Sr", "2i", 0.46, 0.6596, 0.2793], ["Ru", "2i", 0.0496, 0.3651, 0.2276], ["Ru", "2i", 0.1359, 0.0894, 0.6868], ["Ru", "2i", 0.2306, 0.8206, 0.1342], ["Ru", "2i", 0.3124, 0.5405, 0.5892], ["Ru", "2i", 0.4055, 0.2711, 0.0471], ["O", "1b", 0, 0, 0.5], ["O", "1e", 0.5, 0.5, 0], ["O", "1h", 0.5, 0.5, 0.5], ["O", "2i", 0.058, 0.8703, 0.7465], ["O", "2i", 0.0563, 0.8713, 0.2254], ["O", "2i", 0.0675, 0.6931, 0.9602], ["O", "2i", 0.1387, 0.5892, 0.6896], ["O", "2i", 0.1587, 0.6062, 0.2122], ["O", "2i", 0.1601, 0.4163, 0.4219], ["O", "2i", 0.2324, 0.3181, 0.6492], ["O", "2i", 0.2314, 0.3189, 0.1463], ["O", "2i", 0.264, 0.1942, 0.8688], ["O", "2i", 0.3071, 0.0472, 0.6016], ["O", "2i", 0.3063, 0.0305, 0.0621], ["O", "2i", 0.3682, 0.9273, 0.2998], ["O", "2i", 0.3882, 0.7442, 0.531], ["O", "2i", 0.4065, 0.7621, 0.0434], ["O", "2i", 0.4613, 0.659, 0.7689]], "relaxed_in": "r²SCAN", "starting_structure": "a calculated one from the Materials Project"}, "ground_state": {"method": "r²SCAN", "program": "dft", "energy_above_hull_meV_per_atom": 18}, "notes_on_the_results": {"notes": ["By their coarse meshes of k-points, the list's energies can be several meV off.", "Spins are parallel out to 3.91 Å, and opposed in all of the Ru2–Ru4 pairs at 3.93 Å and in none of the Ru1–Ru3 pairs at 3.95 Å. The pairs that O bridges at over 140° are Ru–O–Ru at 3.88 to 4.01 Å (160 to 180°), 30% opposed.", "This is the lowest state found from 49 collinear starts. The list's distances and energies, per Ru, are from rougher runs with fewer k-points, on the structure relaxed from parallel spins. With the two compared states relaxed and with the full k-points, this state lies 4.5 meV per Ru below parallel spins. The list leaves out further states, from +7.1 up.", "Without a U, the gap in r²SCAN of a compound with moments on an open d shell can be several times too narrow.", "The ground state leaves out spin–orbit coupling, which is strong on Ru, and can change or remove the moments, and with them the order and any gap."]}}